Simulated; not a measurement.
{"formula": "Na2CdOTe", "space_group": "P4/mmm", "property": "electric field gradients and quadrupole couplings", "method": {"name": "r²SCAN", "program": "dft", "known_error": "In our tests on 74 crystals, 83 quadrupole couplings of various elements lay typically 10% from the measured ones, and within 25% four times in five, though small ones can be far off."}, "notes": ["The gradients are for atoms at rest. Vzz is the tensor's principal value of largest size. A coupling is the size of eQVzz/h, for the isotope's tabulated quadrupole moment Q (Stone, IAEA, INDC(NDS)-0833, 2021).", "Spin–orbit coupling is left out, which can move the gradients at and beside Te. In our tests it moved some heavy elements' by next to nothing, and Bi's in Bi₂Se₃ by over half.", "The remaining notes are on the crystal's structure and ground state.", "The ground state's two gaps alone don't show whether spin–orbit coupling has inverted the bands.", "The gap of an oxide of Zn, Cd, In or tetravalent Sn in r²SCAN is often half the real one."], "structure": {"cell": {"a": 4.654, "c": 4.461}, "sites": [["Na", "2e", 0, 0.5, 0.5], ["Cd", "1a", 0, 0, 0], ["O", "1b", 0, 0, 0.5], ["Te", "1c", 0.5, 0.5, 0]], "relaxed_in": "r²SCAN", "starting_structure": "a calculated one from the Alexandria database"}, "values": {"sites": {"Na": {"Vzz_1e21_V_per_m2": -2.45, "asymmetry": 0.12, "Vzz_axis": "at right angles to c (towards a neighbouring O)", "isotope": "23Na", "quadrupole_coupling_size_MHz": 6.17, "highest_NQR_line_MHz": 3.09}, "Cd": {"Vzz_1e21_V_per_m2": -17.1, "asymmetry": 0.0}, "O": {"Vzz_1e21_V_per_m2": 12.1, "asymmetry": 0.0, "isotope": "17O", "quadrupole_coupling_size_MHz": 7.51, "highest_NQR_line_MHz": 2.25}, "Te": {"Vzz_1e21_V_per_m2": -27.2, "asymmetry": 0.0}}}, "ground_state": {"method": "r²SCAN", "program": "dft", "energy_above_hull_meV_per_atom": 39, "magnetic_order": "none"}, "notes_on_the_results": {"notes": ["Among the atoms of Na, Vzz lies along 2 different directions."]}, "run_times": {"this_property": ["r²SCAN single point with electric field gradients (5 atoms, 384 k-points): 11 s on 4 vCPUs (Intel Xeon)."]}}